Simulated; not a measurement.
{"formula": "VOIBr2", "space_group": "P-1", "property": "band gap", "method": {"name": "HSE06, without phonons or spin–orbit coupling, but for the values that name the coupling", "program": "dft", "known_error": "We have no test on such crystals, and in our tests on other compounds of early transition metals HSE06 was usually wider than the measured gap, mostly an edge of absorption, by 0.4 to 1.0 eV."}, "notes": ["The change that spin–orbit coupling makes to the gap is from HSE06 made self-consistent with it.", "Coordinates of k are in the reciprocal axes of the conventional cell."], "structure": {"cell": {"a": 3.851, "b": 7.003, "c": 10.045, "alpha": 83.43, "beta": 80.06, "gamma": 74.4}, "sites": [["V", "2i", 0.2184, 0.4409, 0.2902], ["O", "2i", 0.3722, 0.5565, 0.6988], ["I", "2i", 0.1056, 0.2453, 0.5452], ["Br", "2i", 0.1024, 0.6729, 0.1076], ["Br", "2i", 0.3241, 0.1341, 0.1999]], "relaxed_in": "r²SCAN+rVV10", "starting_structure": "a calculated one from the Open Quantum Materials Database"}, "values": {"band_gap_eV": 1.21, "gap_type": "indirect, but nearly direct", "valence_top_at": "zone-boundary point k = (0, 0.5, 0)", "conduction_bottom_at": "zone-boundary point k = (0, 0.5, 0.5)", "least_direct_gap_eV": 1.23, "least_direct_gap_at": "zone-boundary point k = (0, 0.5, 0.5)", "band_gap_with_spin_orbit_eV": 1.21, "least_direct_gap_with_spin_orbit_eV": 1.23}, "ground_state": {"method": "r²SCAN+rVV10", "program": "dft", "energy_above_hull_meV_per_atom": 108, "band_gap_eV": 0.48, "band_gap_with_spin_orbit_eV": 0.49, "magnetic_order": "none"}, "notes_on_the_results": {"notes": ["The remaining notes are on the crystal's structure and ground state.", "The crystal's relaxation began in space group C2/m with 10 atoms in the primitive cell, and didn't keep that symmetry."]}, "run_times": {"this_property": ["HSE06 single point with band energies, 2 runs (10 atoms): 21 s (18 k-points, bands at 3 k-points) and 55 s (64 k-points, bands at 1 k-point) on 16 vCPUs (Intel Xeon).", "HSE06 single point with band energies (10 atoms, 64 k-points, bands at 1 k-point): 3.5 min on 16 vCPUs (Intel Xeon).", "HSE06+SOC single point with band energies (10 atoms, 18 k-points, bands at 3 k-points): 4.6 min on 16 vCPUs (Intel Xeon).", "Together these used 2.5 vCPU-hours."]}}